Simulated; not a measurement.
{"formula": "Ca2Ir3PdSi4", "space_group": "P-4m2", "property": "Bader charges", "method": {"name": "r²SCAN, with Bader's analysis of the density", "program": "our DFT code", "known_error": "In our tests on over 100 crystals, our DFT code's and VASP's mean charges of an element differed by 0.01 e in the median, and by about 0.3 e at most, in perchlorates, where our DFT code's match a calculation with all the electrons."}, "notes": ["Sites are numbered by element in the order of the structure's list, and are given only where an element's atoms differ by 0.05 e or more.", "A Bader charge is not an oxidation state: in a salt it's usually smaller, and in an alloy it also counts how the atoms share the space.", "Our own script averages the atoms' charges, and gives any maximum of the density on a bond between two like atoms of a non-metal or metalloid to those atoms.", "Electrons between the atoms, as in an electride, count as an atom's unless the density has a maximum there.", "The values leave out spin–orbit coupling."], "values": {"mean_charges_e": {"Ca": 1.42, "Ir": -2.0, "Pd": -0.7, "Si": 0.97}, "charges_of_unlike_sites_e": {"Ir1": -1.5, "Ir2": -2.26, "Si1": 1.15, "Si2": 1.15, "Si3": 0.78}, "mean_basin_volumes_Å3": {"Ca": 12.5, "Ir": 25.6, "Pd": 18.9, "Si": 12.0}}, "structure": {"cell": {"a": 4.117, "c": 9.951}, "sites": [["Ca", "2g", 0, 0.5, 0.2552], ["Ir", "1a", 0, 0, 0], ["Ir", "2g", 0, 0.5, 0.6281], ["Pd", "1b", 0.5, 0.5, 0], ["Si", "1c", 0.5, 0.5, 0.5], ["Si", "1d", 0, 0, 0.5], ["Si", "2g", 0, 0.5, 0.8683]], "relaxed_in": "r²SCAN", "starting_structure": "a calculated one from the Alexandria database"}, "ground_state": {"method": "r²SCAN", "program": "our DFT code", "energy_above_hull_meV_per_atom": 63, "magnetic_order": "none"}, "run_times": {"this_property": ["Our DFT code, r²SCAN single point with Bader charges (10 atoms, 576 k-points): 42 s on 4 vCPUs (AMD EPYC)."]}}